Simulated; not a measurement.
{"formula": "LiAsSe2", "space_group": "Cc", "property": "point defect", "of": {"defect": "As vacancy"}, "method": {"name": "r²SCAN supercell at one k-point, searched from several starting structures in PBEsol, corrected for its size, and set against HSE06's band edges", "program": "VASP 6.6.1, with our DFT code for the band edges and the permittivity, and pydefect 0.10.1 for the correction"}, "notes": ["Charges from +3 to −3 were calculated, in a supercell of 48 atoms whose images lie 10.7 Å apart. There, at one mean-value k-point, away from Γ, VASP relaxed 44 defect structures with PBEsol, and then, with r²SCAN, the best at each charge that the defect held. A relaxation stops, often at its first step in the second functional, once it is predicted to gain under 4 meV more in the first or 8 meV in the second, and that gain is counted. One that runs out of steps may have up to 50 meV left. The size correction (after Kumagai and Oba) uses a static permittivity of 10.9 to 18.7 by axis.", "At a charge of −1 or above, the vacancy's holes can bond the anions around it in many ways. So further starting structures brought those anions together, or moved one towards the empty site. The most promising new structures, if any, were also relaxed in r²SCAN, and count where it finds them clearly lower. A still lower one isn't ruled out."], "caution": "Some of these results are doubtful; see the notes after them.", "values": {"host_band_gap_eV": 1.28, "stable_charges": [1, -1], "transition_levels": [{"charges": "+1/-1", "above_valence_band_eV": 0.59, "below_conduction_band_eV": 0.69}], "formation_energy_with_fermi_level_at_valence_band_top_eV": {"+3": 0.97, "+2": 0.3, "+1": 0.29, "0": 1.09, "-1": 1.47, "-2": 2.95, "-3": 4.1}, "formation_energy_with_fermi_level_in_mid_gap_eV": 0.83, "growth_for_these_energies": {"favours_the_defect": "most", "chemical_potentials_from_elements_at_0_K_eV": {"As": -0.41}, "in_equilibrium_with": ["elemental Se", "solid Li₂Se from the Materials Project"]}, "opposite_growth": {"chemical_potentials_from_elements_at_0_K_eV": {"As": 0.0}, "in_equilibrium_with": ["elemental As"], "adds_to_formation_energy_eV": 0.41}, "capture_of_a_carrier": {"charge_before": 0, "captures": "hole", "zero_phonon_line_eV": 0.8, "relaxation_energy_eV": 0.36, "mean_phonon_energy_meV": 14, "huang_rhys_factor": 25.3, "classical_barrier_to_nonradiative_capture_eV": 0.14, "emission_peak_if_radiative_eV": 0.45, "emission_width_at_300_K_eV": 0.32}}, "structure": {"cell": {"a": 12.48, "b": 5.612, "c": 5.637, "beta": 112.72}, "sites": [["Li", "4a", 0, 0.2323, 0], ["As", "4a", 0.2155, 0.283, 0.6711], ["Se", "4a", 0.0136, 0.2634, 0.5193], ["Se", "4a", 0.2574, 0.2869, 0.2768]], "relaxed_in": "r²SCAN", "starting_structure": "a measured one from the Crystallography Open Database"}, "ground_state": {"method": "r²SCAN", "program": "our DFT code", "energy_above_hull_meV_per_atom": 0, "magnetic_order": "none"}, "notes_on_the_results": {"notes": ["Aligned by the mean electrostatic potential, HSE06's valence-band top lies 0.21 eV below r²SCAN's, and its conduction-band bottom 0.15 eV above r²SCAN's, whose gap is 0.92 eV with the supercell's settings. Unless it is said below, a deep level stays put while those edges move, so its depth changes by that edge's shift.", "The level (+1/−1) takes more than one electron at once (negative U), and there the charge 0 lies 0.21 eV higher.", "At a charge of −1, one Se atom nearby moves 1.1 Å towards the site, and then has 1 Se at 2.37 Å, 1 As at 2.52 Å and 1 Li at 2.86 Å. At a charge of +1, one Se atom nearby moves 2.2 Å, into the empty site, and then has 2 Se at 2.39 to 2.46 Å.", "At a charge of −3 it or the atoms near it can rearrange, but the best such structure that was found misses being stable by 0.06 eV where it comes nearest: its 3 nearest Se (at first 2.33 to 2.49 Å away) move by 0.2 to 0.4 Å outwards.", "At a charge of 0 the defect can capture a hole from the valence-band top, which frees 0.80 eV. The atoms then move, by 3.9 amu^½ Å in mass-weighted distance, and give 0.36 eV to phonons, so the emission peaks at 0.45 eV. Of that relaxation, 0.04 eV is the correction for the cell's size, mostly for the ions' polarisation beyond it. The motion and its forces are only those within the cell. By the forces that set off that motion, the phonons' mean energy is 14 meV, and so the Huang–Rhys factor is 25. That makes the band 0.17 eV wide at half its height in the cold, and 0.32 eV at 300 K. The two states' parabolas cross 0.14 eV up, which is the classical barrier to capture without light. Any error in HSE06's gap passes into these energies. This capture is at the level (+1/0), 0.80 eV above the valence-band top and 0.48 eV below the conduction-band bottom. That isn't among the levels above, since the state at a charge of 0 misses being stable by 0.21 eV where it comes nearest. In that state, with one unpaired electron and 49% of the atoms' spin on two Se, one Se atom nearby moves 2.2 Å, into the empty site, and then has 2 Se at 2.37 to 2.83 Å. Stiff modes rule the phonons' mean energy, so the Huang–Rhys factor is a lower bound. In our tests in GaN, this method's emission peaks were 0.15 to 0.9 eV too low.", "At a charge of +3, where it isn't stable, the last carriers may be the band's own, which only so small a cell holds near the defect. Only the nearest neighbours are listed, so longer bonds may be left out.", "The remaining notes are on the crystal's structure and ground state.", "Learned potentials relaxed some other structures of this formula and put them higher, and DFT didn't calculate them, so one may still be lower.", "At its size, the gap in r²SCAN is typically 20 to 40% too narrow, by our tests, and can be under half the real one."], "on_the_method": {"known_error": "This sort of defect wasn't checked systematically, but donors' levels deeper than 0.1 eV were 0.4 eV from measured ones on average, and anion vacancies' 0.6 eV; formation energies were 0.5 eV off for Schottky and Frenkel pairs, nearly all in halides, and a like calculation of neutral oxygen vacancies was 0.8 eV off."}}, "run_times": {"this_property": ["Our DFT code, r²SCAN single point (8 atoms, 48 k-points): 11 s on 4 vCPUs (AMD EPYC).", "Our DFT code, HSE06 single point with band energies (8 atoms, 100 k-points, bands at 3 k-points): 2.2 min on 16 vCPUs (AMD EPYC).", "Our DFT code, r²SCAN single point with band energies (8 atoms, 5×5×5 k-mesh, bands at 4 k-points): 14 s on 4 vCPUs (AMD EPYC).", "Our DFT code, r²SCAN DFPT Γ-point phonons, permittivity and Born charges with their ground state (8 atoms, 128 k-points, 432-point k-mesh for the density and further k-points of its own for the field's response): 2.6 min on 16 vCPUs (AMD EPYC).", "pydefect, finite-size charge corrections, 55 runs: 2 to 5 s each on 4 vCPUs, summing to 2.5 min.", "Its runs, timed or not, include those on the perfect crystal, and any on an element, but not those behind its hull of competing phases."]}}